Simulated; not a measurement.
{"formula": "BaMoO4", "space_group": "I4_1/amd", "property": "Seebeck coefficient against doping and temperature", "of": {"carriers": "holes"}, "method": {"name": "Boltzmann equation at a constant relaxation time, on HSE06's bands with spin–orbit coupling, as our own script fitted them to its levels and r²SCAN's", "program": "The DFT code and BoltzTraP2 26.3.1", "known_error": "In our only tests with gaps over 1 eV in r²SCAN, on three oxides and TiCoSb, whose gaps reach 2.2 eV, it fell short of all 14 measured coefficients, typically by a third."}, "notes": ["BoltzTraP2 interpolated the bands from 90 k-points that symmetry leaves distinct, and misses further points near the edges by about 1 meV.", "Each mass is that of one parabolic band with as many holes and the same conductivity or Seebeck coefficient.", "The values without an axis are for grains of all orientations side by side.", "While one sign of carrier conducts, the coefficient depends on how the relaxation time changes with energy, and not on its length. The second set of values has scattering in proportion to the density of states, which in doped crystals missed measurements by more, nearly always falling short, and sometimes had the wrong sign.", "Doping only moves the Fermi level in the static crystal's bands, which is crude at 10²¹ per cm³. Phonon drag and polarons are left out, and whether the crystal can be so doped or so heated isn't calculated.", "The remaining notes are on the crystal's structure and ground state.", "In a wide-gap oxide of Ti, V, Nb, Ta, Mo or W, the gap in r²SCAN is typically 0 to 15% below the measured edge of absorption, by our tests."], "caution": "Some of these results are doubtful; see the notes after them.", "values": {"net_doping_per_cm3": [1e+18, 1e+19, 1e+20, 1e+21], "seebeck_coefficient_microvolt_per_K": {"300 K": [781, 583, 385, 192], "600 K": [848, 649, 451, 254], "900 K": [880, 682, 484, 285]}, "seebeck_coefficient_with_scattering_by_density_of_states_microvolt_per_K": {"300 K": [747, 549, 351, 159], "600 K": [818, 620, 422, 226], "900 K": [858, 659, 461, 263]}, "seebeck_coefficient_by_axis_microvolt_per_K": {"a": {"300 K": [783, 584, 386, 191], "600 K": [845, 647, 449, 251], "900 K": [876, 678, 479, 281]}, "c": {"300 K": [778, 580, 382, 192], "600 K": [853, 655, 457, 260], "900 K": [889, 691, 493, 295]}}, "conductivity_over_relaxation_time_1e18_per_ohm_m_s": {"300 K": [0.0073, 0.073, 0.72, 6.8], "600 K": [0.0055, 0.055, 0.55, 5.3], "900 K": [0.0043, 0.043, 0.43, 4.2]}, "conductivity_over_relaxation_time_by_axis_1e18_per_ohm_m_s": {"a": {"300 K": [0.0076, 0.076, 0.76, 7.2], "600 K": [0.0057, 0.057, 0.57, 5.5], "900 K": [0.0044, 0.044, 0.44, 4.3]}, "c": {"300 K": [0.0065, 0.065, 0.65, 6.0], "600 K": [0.005, 0.05, 0.5, 4.8], "900 K": [0.0041, 0.041, 0.4, 3.9]}}, "fermi_level_below_the_valence_band_top_eV": {"300 K": [-0.18, -0.12, -0.06, 0.01], "600 K": [-0.41, -0.29, -0.17, -0.05], "900 K": [-0.66, -0.48, -0.3, -0.12]}, "conductivity_mass_in_electron_masses": {"300 K": [3.9, 3.9, 3.9, 4.1], "600 K": [5.1, 5.1, 5.2, 5.4], "900 K": [6.5, 6.5, 6.6, 6.8]}, "seebeck_mass_in_electron_masses": {"300 K": [9.3, 9.3, 9.3, 8.9], "600 K": [7.8, 7.8, 7.8, 7.6], "900 K": [6.7, 6.7, 6.6, 6.5]}, "highest_power_factor_over_relaxation_time_1e10_W_per_m_K2_s": {"300 K": 25, "600 K": 34, "900 K": 34}, "doping_at_that_power_factor_per_cm3": {"300 K": 1e+21, "600 K": 1e+21, "900 K": 1e+21}, "seebeck_coefficient_at_that_power_factor_microvolt_per_K": {"300 K": 192, "600 K": 254, "900 K": 285}, "gap_of_these_bands_eV": 5.42}, "structure": {"origin_choice": 2, "cell": {"a": 8.018, "c": 7.14}, "sites": [["Ba", "4a", 0, 0.75, 0.125], ["Mo", "4b", 0, 0.25, 0.375], ["O", "16h", 0, 0.076, 0.2227]], "relaxed_in": "r²SCAN", "starting_structure": "a calculated one from the Open Quantum Materials Database"}, "ground_state": {"method": "r²SCAN", "program": "dft", "energy_above_hull_meV_per_atom": 35, "magnetic_order": "none"}, "notes_on_the_results": {"notes": ["The bands are r²SCAN's, corrected by a fit to HSE06's own levels at 36 k-points. Near the edges the fit misses a point that is left out of it by about 2 meV, on average.", "The bands have a gap of 5.42 eV, against a gap of 4.36 eV in r²SCAN with spin–orbit coupling.", "Within 0.3 eV of their top, the valence bands have maxima at the zone-boundary point k = (0.5, 0, 0.5) (one valley), at a point near k = (0, 0, 0.42) (2 valleys, 0.02 eV lower), at a point near k = (0.01, 0, 0.26) (2 valleys, 0.06 eV lower), at Γ (one valley, 0.25 eV lower) and further off at other points. Here k is in the reciprocal axes of the conventional cell. Valleys with a barrier of under 15 meV between them count as one.", "The highest power factor is sought among the dopings of 10¹⁷ to 10²¹ per cm³ that give the coefficient the carriers' own sign, and leave the Fermi level within 0.5 eV of the gap. At 300, 600 and 900 K it is still rising at one of those limits.", "The remaining notes are on the crystal's structure and ground state.", "The crystal lies 35 meV per atom above another structure of this formula, a measured one (COD 2300459) in space group I4_1/a."]}, "run_times": {"this_property": ["r²SCAN+SOC single point with band energies, 3 runs (12 atoms, 45 k-points): from 7 s (bands at 6 k-points) to 26 s (bands at 99 k-points) on 16 vCPUs (AMD EPYC), summing to 47 s.", "Gaussian-process model of a hybrid's correction to the bands, 3 runs: 1 to 2 s each on 4 vCPUs (AMD EPYC), summing to 4 s.", "HSE06+SOC single point with band energies, 2 runs (12 atoms, 3×3×3 k-mesh, light settings): 70 s (bands at 12 k-points) and 83 s (bands at 18 k-points) on 16 vCPUs (AMD EPYC).", "BoltzTraP2, band interpolation and Boltzmann transport (12 atoms, 16 bands, 90 irreducible k-points): 7 s on 4 vCPUs (AMD EPYC).", "BoltzTraP2, band interpolation and search for valleys (12 atoms, 16 bands, 90 irreducible k-points): 2 s on 4 vCPUs (AMD EPYC).", "Together these used 54 vCPU-minutes."]}}